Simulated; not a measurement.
{"formula": "MgZn2Al", "space_group": "P4/mmm", "property": "relaxed structure and formation energy", "method": {"name": "r²SCAN", "program": "dft", "known_error": "On alloys and other crystals with few anions or none in our tests, it missed measured formation enthalpies by 0.05 eV per atom and volumes by 1.5% on average. Its competing phases and elements may have used any of our builds. Put on one zero, their energies agreed within 0.13 meV per atom in nine of ten, but about one magnetic run in fifty ended in another state."}, "notes": ["A learned potential took the relaxation's first steps, and DFT finished it. No distortion of lower symmetry was looked for, except any that an order of spins or orbitals brings, so the crystal may be unstable against one.", "The hull is built from a list of measured and predicted phases of these elements, in the same method. Most of those were relaxed by a learned potential and then loosely by DFT, which in a few left the potential's cell as it was.", "The states at the Fermi level are averaged over about 0.1 eV.", "The formation energy is relative to hcp Mg, hcp Zn and fcc Al.", "Our list of phases has no other structure of this formula, so none was compared."], "structure": {"cell": {"a": 4.079, "c": 3.906}, "sites": [["Mg", "1a", 0, 0, 0], ["Zn", "2e", 0, 0.5, 0.5], ["Al", "1c", 0.5, 0.5, 0]], "relaxed_in": "r²SCAN", "before_relaxation": {"source": "a calculated one from the Alexandria database", "space_group": "P4/mmm", "cell": {"a": 4.12, "c": 3.962}, "sites": [["Mg", "1a", 0, 0, 0], ["Zn", "2e", 0, 0.5, 0.5], ["Al", "1c", 0.5, 0.5, 0]]}}, "values": {"formation_energy_eV_per_atom": -0.012, "energy_above_hull_meV_per_atom": 112, "cohesive_energy_eV_per_atom": 2.07, "band_gap_eV": 0.0, "states_at_fermi_level_per_eV_per_atom": 0.29, "unenhanced_sommerfeld_coefficient_mJ_per_K2_per_mol_of_atoms": 0.68, "density_g_per_cm3": 4.65, "volume_Å3_per_atom": 16.25, "magnetic_order": "none", "dimensions_of_bonding": 3, "is_polar": false, "nearest_neighbours_Å": {"Mg–Zn": 2.82, "Zn–Al": 2.82}, "neighbours": {"Mg": "8 Zn at 2.82 Å and 4 Al at 2.88 Å [cuboctahedron]", "Zn": "4 Mg at 2.82 Å, 4 Al at 2.82 Å and 4 Zn at 2.88 Å [cuboctahedron]", "Al": "8 Zn at 2.82 Å and 4 Mg at 2.88 Å [cuboctahedron]"}, "shortest_distances_of_other_pairs_Å": {"Mg–Mg": 3.91, "Al–Al": 3.91}, "lowest_mixture_of_other_formulas": [{"formula": "MgZn2", "space_group": "P6_3/mmc", "share_of_atoms": 0.75, "formation_energy_eV_per_atom": -0.165, "structure_is_from": "the Materials Project"}, {"formula": "Al", "share_of_atoms": 0.25}], "energy_above_that_mixture_meV_per_atom": 112}, "notes_on_the_results": {"notes": ["No lower state came from starting with parallel or opposed spins."]}, "run_times": {"relaxation_and_ground_state": ["The learned potential PET-MAD, first guess at the structure, which DFT may not use (4 atoms): 12 s on 4 vCPUs (Intel Xeon).", "r²SCAN single point, 13 runs: from 4 s (4 atoms, 500 k-points, light settings) to 11 s (8 atoms, 252 k-points, spin-polarised, light settings) on 4 vCPUs (AMD EPYC), summing to 89 s.", "r²SCAN relaxation (4 atoms, 588 k-points, 7 steps): 8 s on 4 vCPUs (AMD EPYC).", "r²SCAN relaxation (4 atoms, 3,168 k-points, 6 steps): 9 s on 16 vCPUs (AMD EPYC).", "r²SCAN single point with band energies (4 atoms, 640 k-points, bands at 307 k-points): 8 s on 4 vCPUs (AMD EPYC).", "Together these used 10 vCPU-minutes."]}}